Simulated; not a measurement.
{"material": "amorphous SiO₂/largely crystalline HfO₂ with an oxide layer of Ra", "family": "dipole layers between amorphous silica and largely crystalline hafnia", "design": {"dopant": "Ra", "codopant": null, "share": 50}, "added_cations_1e14_per_cm2": {"Ra": 7.26}, "method": "Learned potentials made this structure. NEP89 quenched the two films, and PET-MAD relaxed them, and then, with every mass set to 25 u, melted the middle of the stack at 5000 K, held it at 3200 K for 4.5 ps, cooled it to 1400 K in 9 ps and then to 100 K, and relaxed it. r²SCAN at 500 eV (PAW, Γ point, dipole correction) then relaxed it for up to 12 steps, towards 0.12 eV/Å. Atoms tagged 0 stayed where the potentials put them, and those tagged 2 moved as one body. The undoped stacks' and crystalline oxides' values were calculated beforehand in the DFT code, with the same PAW files. A threshold shift is the vacuum step of a blank, which is the same stack with a layer of HfO₂, less this stack's.", "check_against_measurements": "This method missed its check: for six elements, differences between mean shifts were 0.32 V off, where 0.25 was allowed and predicting no change gives 0.44. That supports a large change's direction, and not its size. The other quantities are unchecked. No measured shift was compared for Ra.", "limits": "There is no silicon channel, gate metal or fixed charge, and the layer was put at the interface by hand. The potentials have no explicit long-range electrostatics. PET-MAD's energies favour large dipoles more than r²SCAN's do, so it probably exaggerates differences between layers. The slab's free faces can set its gap. The melt's height is fixed by an assumed volume for each oxide, which the added thickness mostly repeats.", "note": "This is one small glass. Its step scatters from glass to glass by 0.6 to 1.2 V, depending on the layer, so only the mean of many is a prediction. A state's shares are as the DFT code divides it among the atoms, and another division would give other shares.", "zero_of_the_shifts": "The blank only adds HfO₂ to HfO₂, which should shift nothing, yet its vacuum step lies 0.26 ± 0.05 V from that of the stack with no layer, for an unknown cause. So the zero of these shifts is unsure by about that much, and those from the blank were mostly more negative than the measured ones.", "threshold_shift_of_all_cells_V": {"mean": -1.057, "standard_error": 0.083, "cells": 127, "mean_from_the_stack_with_no_layer": -0.793}, "r2SCAN": {"vacuum_step_hafnia_less_silica_eV": -1.183, "slab_gap_eV": 3.604, "highest_filled_state_shares": {"Si": 0.0, "O": 0.89, "Hf": 0.04, "Ra": 0.07}, "lowest_empty_state_shares": {"Si": 0.02, "O": 0.52, "Hf": 0.09, "Ra": 0.37}, "threshold_shift_V": -0.909, "largest_force_left_eV_per_angstrom": 0.107, "dopants": {"Ra": {"effective_coordination_number": 6.01, "oxygen_bond_angstrom": 2.805, "share_of_its_oxygens_on_Si": 0.37, "share_of_its_oxygens_on_Hf": 0.73}}, "Si_O_Si_bridges": 44, "oxygens_on_one_Si": 8, "O_O_bonds": 0}, "structure_from_the_learned_potentials": {"cell_angstrom": [10.5, 10.5, 30.0], "elements": "Si O Si Si Si O O O O Si O O Si O O O O O Si O O Si O O Si Si O Si O Si O O O O Si O O Si O Si O O O Si Si O Si Si Si O Si O O O Si O O O O O O O O Si O O O O O Si O O O Hf Hf Hf Hf Hf Hf O Hf O Hf O O O O O Hf Hf O O O O Hf O O O Hf O O O O O Hf O O O O Hf Hf Hf Hf O O O O O O O O Hf O Hf O O O Hf O O O O Hf O O O O Hf O Hf O O Hf O O O Ra Ra O O O Ra O Ra Ra Ra Ra O Ra O", "tags": "1111011000111011111000110010011000100100011110010011110001100100001101111212212111112121222112222111121212112122121122111121122111221122222212221111111111111111", "positions_angstrom": [[0.644, 7.733, 13.95], [8.645, 10.139, 11.752], [9.77, 8.984, 11.41], [2.158, 7.001, 9.37], [8.864, 7.868, 6.333], [9.573, 1.98, 12.432], [1.21, 5.724, 9.703], [5.533, 2.681, 6.671], [7.373, 4.471, 6.031], [2.384, 2.802, 8.886], [3.866, 10.388, 14.815], [9.432, 4.267, 10.28], [4.916, 4.614, 11.76], [10.433, 10.126, 8.561], [0.664, 9.785, 11.109], [8.945, 1.322, 9.767], [10.03, 8.153, 12.804], [3.389, 1.884, 9.71], [7.902, 7.577, 9.398], [9.747, 3.645, 5.382], [7.304, 3.575, 8.475], [9.928, 2.061, 5.762], [5.962, 5.392, 12.686], [1.449, 9.126, 14.351], [4.35, 5.27, 8.791], [6.373, 3.944, 7.181], [2.292, 7.784, 10.805], [0.784, 9.171, 7.549], [3.167, 4.187, 8.671], [2.085, 5.15, 12.972], [0.823, 4.599, 12.055], [6.188, 0.344, 5.652], [8.029, 0.079, 7.497], [1.421, 7.861, 8.235], [0.548, 4.446, 10.45], [2.064, 2.247, 7.423], [4.922, 0.519, 8.004], [5.736, 1.601, 11.873], [10.311, 8.581, 6.412], [8.949, 4.845, 6.163], [3.718, 6.763, 8.87], [2.353, 4.265, 14.274], [6.665, 8.317, 10.017], [8.463, 4.625, 9.002], [4.242, 0.555, 9.462], [1.906, 10.106, 6.866], [2.13, 1.106, 6.29], [8.671, 1.28, 11.343], [5.07, 1.144, 6.504], [5.334, 5.141, 7.522], [2.225, 9.397, 10.989], [3.143, 9.876, 9.738], [5.285, 0.543, 10.699], [7.75, 5.954, 9.555], [7.746, 10.481, 5.892], [3.649, 1.097, 5.706], [9.071, 6.394, 5.658], [5.142, 4.974, 10.181], [5.779, 0.764, 13.222], [9.815, 1.931, 7.391], [0.899, 1.515, 5.291], [7.238, 2.06, 11.473], [9.45, 4.824, 7.72], [9.256, 0.728, 8.33], [8.181, 7.773, 7.818], [7.981, 8.925, 5.452], [1.708, 1.217, 14.003], [4.893, 2.986, 11.973], [8.751, 1.072, 5.174], [2.552, 10.354, 13.901], [9.287, 7.994, 10.249], [1.118, 3.076, 9.828], [1.717, 1.035, 21.143], [7.002, 9.073, 24.396], [5.852, 1.187, 15.261], [8.752, 6.489, 23.298], [5.249, 1.237, 23.295], [4.852, 7.582, 19.52], [5.249, 6.487, 23.299], [5.103, 8.081, 17.666], [7.047, 5.259, 20.588], [8.827, 1.106, 21.191], [10.426, 5.354, 20.5], [3.04, 8.815, 19.829], [1.748, 10.368, 24.766], [3.747, 3.499, 19.371], [0.004, 5.08, 22.818], [10.084, 2.957, 15.346], [0.001, 9.076, 24.397], [1.749, 6.487, 23.302], [10.497, 10.33, 22.813], [1.656, 6.302, 21.16], [10.278, 5.74, 18.563], [3.498, 10.325, 22.811], [0.0, 3.824, 24.399], [7.001, 2.35, 23.007], [1.748, 2.674, 24.823], [3.52, 0.986, 18.972], [0.61, 6.733, 16.985], [6.506, 3.744, 19.419], [1.376, 3.787, 20.349], [8.751, 7.925, 24.824], [7.165, 2.608, 14.991], [5.249, 10.366, 24.768], [7.14, 10.432, 20.618], [0.001, 7.606, 23.007], [1.717, 6.683, 13.369], [10.254, 7.088, 15.143], [8.748, 10.366, 24.772], [3.643, 10.451, 20.714], [8.751, 1.238, 23.297], [3.5, 9.073, 24.396], [10.429, 2.237, 20.754], [1.75, 7.927, 24.826], [5.266, 1.26, 21.064], [7.107, 10.339, 15.754], [7.002, 10.323, 22.812], [3.499, 7.6, 23.01], [5.437, 9.237, 20.588], [3.467, 6.159, 19.092], [8.301, 9.121, 19.856], [5.325, 2.148, 18.998], [10.5, 2.358, 23.004], [2.082, 2.475, 18.483], [8.774, 6.341, 21.15], [7.001, 7.6, 23.008], [8.747, 5.116, 24.769], [1.486, 2.777, 15.397], [6.938, 0.937, 18.897], [0.179, 1.813, 18.871], [5.25, 2.674, 24.821], [3.496, 5.073, 22.816], [3.227, 4.997, 20.627], [5.139, 5.997, 21.146], [6.998, 5.074, 22.813], [3.499, 2.351, 23.008], [5.248, 5.115, 24.771], [3.499, 3.822, 24.399], [8.752, 2.674, 24.825], [1.747, 1.239, 23.293], [0.309, 8.48, 17.651], [5.25, 7.925, 24.822], [7.0, 3.822, 24.397], [1.75, 5.117, 24.778], [1.838, 1.394, 16.794], [9.141, 3.791, 20.459], [5.444, 8.16, 12.097], [0.297, 8.959, 20.409], [3.401, 5.196, 12.04], [2.964, 9.864, 12.362], [1.935, 3.929, 17.1], [8.398, 4.251, 13.311], [6.685, 6.568, 19.188], [8.526, 2.972, 17.615], [2.891, 9.427, 17.105], [9.434, 0.422, 14.525], [7.725, 8.44, 17.482], [2.408, 6.882, 16.409], [4.29, 5.274, 16.625], [5.167, 2.149, 16.984]]}, "structure_after_r2SCAN": {"cell_angstrom": [10.5, 10.5, 30.0], "elements": "Si O Si Si Si O O O O Si O O Si O O O O O Si O O Si O O Si Si O Si O Si O O O O Si O O Si O Si O O O Si Si O Si Si Si O Si O O O Si O O O O O O O O Si O O O O O Si O O O Hf Hf Hf Hf Hf Hf O Hf O Hf O O O O O Hf Hf O O O O Hf O O O Hf O O O O O Hf O O O O Hf Hf Hf Hf O O O O O O O O Hf O Hf O O O Hf O O O O Hf O O O O Hf O Hf O O Hf O O O Ra Ra O O O Ra O Ra Ra Ra Ra O Ra O", "tags": "1111011000111011111000110010011000100100011110010011110001100100001101111212212111112121222112222111121212112122121122111121122111221122222212221111111111111111", "positions_angstrom": [[0.61, 7.547, 13.94], [8.684, 10.053, 11.77], [9.805, 8.905, 11.402], [2.152, 6.968, 9.36], [8.864, 7.868, 6.333], [9.718, 1.879, 12.376], [1.175, 5.705, 9.677], [5.533, 2.681, 6.671], [7.373, 4.471, 6.031], [2.384, 2.802, 8.886], [3.817, 10.103, 14.868], [9.409, 4.254, 10.279], [4.951, 4.608, 11.751], [10.433, 10.126, 8.561], [0.688, 9.717, 11.087], [8.894, 1.284, 9.768], [10.041, 8.038, 12.772], [3.378, 1.861, 9.697], [7.888, 7.572, 9.402], [9.747, 3.645, 5.382], [7.304, 3.575, 8.475], [9.928, 2.061, 5.762], [5.987, 5.395, 12.668], [1.362, 8.954, 14.403], [4.35, 5.27, 8.791], [6.373, 3.944, 7.181], [2.299, 7.718, 10.799], [0.784, 9.171, 7.549], [3.167, 4.187, 8.671], [2.088, 5.028, 12.968], [0.798, 4.556, 12.046], [6.188, 0.344, 5.652], [8.029, 0.079, 7.497], [1.421, 7.861, 8.235], [0.525, 4.428, 10.448], [2.064, 2.247, 7.423], [4.922, 0.519, 8.004], [5.75, 1.559, 11.886], [10.311, 8.581, 6.412], [8.949, 4.845, 6.163], [3.718, 6.763, 8.87], [2.286, 4.092, 14.253], [6.673, 8.323, 10.038], [8.458, 4.629, 9.004], [4.249, 0.54, 9.472], [1.906, 10.106, 6.866], [2.13, 1.106, 6.29], [8.737, 1.188, 11.365], [5.07, 1.144, 6.504], [5.334, 5.141, 7.522], [2.25, 9.317, 11.009], [3.171, 9.852, 9.782], [5.346, 0.566, 10.645], [7.725, 5.953, 9.509], [7.746, 10.481, 5.892], [3.649, 1.097, 5.706], [9.071, 6.394, 5.658], [5.148, 4.943, 10.163], [5.591, 0.66, 13.187], [9.815, 1.931, 7.391], [0.899, 1.515, 5.291], [7.307, 1.931, 11.642], [9.45, 4.824, 7.72], [9.256, 0.728, 8.33], [8.181, 7.773, 7.818], [7.981, 8.925, 5.452], [1.703, 1.033, 13.958], [4.981, 2.975, 11.956], [8.751, 1.072, 5.174], [2.509, 10.15, 13.948], [9.3, 7.949, 10.224], [1.108, 3.07, 9.81], [1.516, 0.429, 21.146], [6.792, 8.441, 24.381], [5.772, 0.823, 15.249], [8.542, 5.857, 23.282], [5.039, 0.606, 23.279], [4.655, 7.096, 19.51], [5.039, 5.855, 23.283], [4.9, 7.615, 17.686], [6.83, 4.741, 20.545], [8.635, 0.492, 21.175], [10.228, 4.732, 20.424], [2.814, 8.31, 19.808], [1.538, 9.736, 24.75], [3.593, 3.008, 19.324], [-0.206, 4.449, 22.802], [10.048, 2.84, 15.351], [-0.209, 8.444, 24.381], [1.539, 5.856, 23.286], [10.287, 9.698, 22.797], [1.432, 5.701, 21.148], [10.089, 5.121, 18.498], [3.288, 9.693, 22.795], [-0.209, 3.192, 24.383], [6.791, 1.718, 22.991], [1.538, 2.042, 24.807], [3.325, 0.5, 18.937], [0.422, 6.202, 16.909], [6.364, 3.194, 19.41], [1.207, 3.19, 20.323], [8.542, 7.293, 24.808], [7.175, 2.177, 15.023], [5.039, 9.734, 24.752], [6.923, 9.87, 20.594], [-0.209, 6.974, 22.991], [1.762, 6.574, 13.374], [10.186, 6.788, 15.036], [8.538, 9.735, 24.756], [3.405, 9.934, 20.68], [8.541, 0.606, 23.281], [3.291, 8.442, 24.38], [10.248, 1.608, 20.7], [1.54, 7.296, 24.81], [5.052, 0.728, 21.058], [6.993, 9.89, 15.574], [6.792, 9.692, 22.796], [3.289, 6.968, 22.994], [5.191, 8.713, 20.634], [3.278, 5.663, 19.127], [8.009, 8.511, 19.874], [5.159, 1.634, 18.973], [10.29, 1.726, 22.988], [1.914, 2.005, 18.405], [8.59, 5.73, 21.13], [6.791, 6.968, 22.992], [8.537, 4.484, 24.753], [1.428, 2.569, 15.352], [6.709, 0.342, 18.852], [0.03, 1.245, 18.812], [5.04, 2.042, 24.806], [3.286, 4.441, 22.8], [3.031, 4.457, 20.602], [4.944, 5.438, 21.152], [6.788, 4.442, 22.798], [3.289, 1.719, 22.992], [5.038, 4.483, 24.755], [3.289, 3.19, 24.383], [8.542, 2.043, 24.809], [1.537, 0.608, 23.278], [0.031, 7.884, 17.678], [5.04, 7.293, 24.806], [6.79, 3.19, 24.381], [1.54, 4.485, 24.762], [1.688, 1.05, 16.673], [8.986, 3.162, 20.411], [5.583, 8.309, 12.257], [0.027, 8.306, 20.381], [3.399, 5.068, 12.038], [2.965, 9.685, 12.413], [1.843, 3.555, 17.119], [8.414, 3.995, 13.36], [6.465, 6.012, 19.14], [8.367, 2.527, 17.604], [2.653, 8.994, 17.108], [9.369, 0.279, 14.538], [7.535, 8.037, 17.426], [2.213, 6.452, 16.459], [4.166, 4.864, 16.761], [5.085, 1.771, 16.973]]}, "run_times": ["melt and quench of 2 cells with the learned potential PET-MAD, 64 runs (160 atoms): 1,939 to 7,159 s each on 4 vCPUs (AMD EPYC, Intel Xeon).", "r²SCAN relaxation, 127 runs (160 atoms): 325 to 2,593 s each on 16 vCPUs (AMD EPYC, Intel Xeon).", "HSE06 single point, 4 runs (160 atoms): 514 to 801 s each on 16 vCPUs (AMD EPYC, Intel Xeon)."]}